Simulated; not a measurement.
{"formula": "Ni3Sn2S2", "space_group": "R-3m", "property": "surface energy and work function", "of": {"face": "(0 0 0 1)", "terminations": ["Sn, with S at 0.70 Å beneath it as cut", "S, with Ni3Sn at 1.47 Å beneath it as cut"]}, "method": {"name": "r²SCAN on a slab", "program": "dft", "known_error": "In our r²SCAN tests, work functions were 0.2 eV too low on average and up to 0.7 (37 faces of 16 crystals), and five elements' mean surface energies within 21% of measurement; compounds' are untested."}, "notes": ["The slab has no spin, so any moment that Ni would take up at the face is left out.", "The surface stress is rough: in our test on one face of a metal, it went from 0.8 to 1.9 N/m with the mesh and the thickness.", "The slab's two sides differ, so its energy and stress are their means, and any pair of numbers is in the order of the terminations.", "The slab is bare and stoichiometric. A learned potential (PET-OMat) chose its cut and starting positions, from which r²SCAN relaxed it, with its middle held. A reconstruction may have been missed, and no other thickness was tried.", "The values leave out spin–orbit coupling."], "structure": {"cell": {"a": 5.503, "c": 13.048}, "sites": [["Ni", "9d", 0.5, 0, 0.5], ["Sn", "3a", 0, 0, 0], ["Sn", "3b", 0, 0, 0.5], ["S", "6c", 0, 0, 0.2794]], "relaxed_in": "r²SCAN", "starting_structure": "a measured one from the Crystallography Open Database", "slab": {"atoms": 28, "thickness_A": 17.4, "surface_cell": {"a": 5.5, "b": 5.5, "gamma": 120.0}}}, "values": {"mean_surface_energy_J_per_m2": 0.5, "work_function_eV": [4.42, 5.26], "mean_tensile_surface_stress_averaged_over_directions_N_per_m": 1.2, "outer_atoms_move_out_from_slab_middle_A": [{"Sn": -0.07}, {"S": -0.01}]}, "ground_state": {"method": "r²SCAN", "program": "dft", "energy_above_hull_meV_per_atom": 1, "magnetic_order": "none"}, "notes_on_the_results": {"notes": ["The cut breaks 11.4 Ni–Sn (2.69 Å) and 7.6 Sn–S (2.88 Å) bonds per nm², besides 11.4 Sn–S (3.25 Å) contacts, for the two new faces together.", "Another cut of this face gives 0.48 J/m²."]}, "run_times": {"this_property": ["The learned potential PET-OMat, first guess at the structure, which DFT may not use (7 atoms): 9 s on 4 vCPUs (Intel Xeon).", "The learned potential PET-OMat, screening and relaxations of candidate slabs, 3 runs (at most 112 atoms): from 54 s (1 face) to 3.4 min (12 faces) on 16 vCPUs, summing to 5.2 min.", "r²SCAN relaxation in a fixed cell, 2 runs (cell with vacuum, 5 steps): 4 s (28 atoms, 49 k-points) and 6 s (56 atoms, 28 k-points) on one H100 GPU.", "r²SCAN relaxation in a fixed cell, 2 runs (cell with vacuum): 53 s (28 atoms, 49 k-points, 5 steps) and 85 s (56 atoms, 28 k-points, 6 steps) on 16 vCPUs (Intel Xeon).", "r²SCAN single point, 4 runs: from 48 s (7 atoms, 1,500 k-points) to 5.7 min (14 atoms, 900 k-points) on 4 vCPUs, summing to 13 min.", "r²SCAN single point, 4 runs: from 37 s (14 atoms, 900 k-points) to 1.9 min (56 atoms, 60 k-points, cell with vacuum) on 16 vCPUs, summing to 5.0 min.", "Together these used 4.2 vCPU-hours and 10 s of an H100.", "These runs were for 4 cuts of its faces together."]}}